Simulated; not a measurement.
{"formula": "Hf3SiO8", "space_group": "I-42m", "property": "surface energy and band edges", "of": {"face": "(1 1 2)", "terminations": ["3 O, with O at 0.75 Å and Hf3Si at 0.91 Å beneath it as cut", "O, with O at 0.55 Å and 2 O at 0.75 Å beneath it as cut"]}, "method": {"name": "r²SCAN on a slab, with HSE06 for the band edges that are marked so", "program": "dft", "known_error": "In our tests on ten faces, ionisation energies were on average 0.4 eV off in HSE06 and 0.8 in r²SCAN, and up to 1.1 and 1.7 too low (MgO), and seven faces' affinities 0.3 and 0.4 eV off on average, and up to 0.9 and 1.2; the surface energy is untested."}, "notes": ["The band edges are the crystal's own, and leave out the face's states in the gap, which either side may hold.", "The cut breaks 13.7 Hf–O (2.02 to 2.48 Å) and 2.3 Si–O (1.66 Å) bonds per nm², for the two new faces together.", "The slab's two sides differ, so its energy and stress are their means, and any pair of numbers is in the order of the terminations.", "The slab is bare and stoichiometric. A learned potential (PET-OMat) chose its cut and starting positions, from which r²SCAN relaxed it, with its middle held. A reconstruction may have been missed.", "The values leave out spin–orbit coupling.", "The remaining notes are on the crystal's structure and ground state.", "The gap in r²SCAN is typically 20 to 30% too narrow, by our tests."], "caution": "Some of these results are doubtful; see the notes after them.", "structure": {"cell": {"a": 4.934, "c": 10.405}, "sites": [["Hf", "2a", 0, 0, 0], ["Hf", "4d", 0, 0.5, 0.25], ["Si", "2b", 0, 0, 0.5], ["O", "8i", 0.19, 0.19, 0.1614], ["O", "8i", 0.2026, 0.2026, 0.4162]], "relaxed_in": "r²SCAN", "starting_structure": "an ordered model of a disordered alloy, made by putting other elements into a structure from the Materials Project or the Crystallography Open Database and relaxing it with the learned potential PET-OMat", "slab": {"atoms": 72, "thickness_A": 17.4, "surface_cell": {"a": 6.26, "b": 6.98, "gamma": 90.0}}}, "values": {"mean_surface_energy_J_per_m2": 1.51, "ionisation_energy_eV": [8.58, 7.47], "electron_affinity_eV": [3.43, 2.32], "ionisation_energy_hse06_eV": [9.39, 8.17], "electron_affinity_hse06_eV": [3.07, 1.85], "filled_surface_states_above_valence_top_eV": 1.22, "empty_surface_states_below_conduction_bottom_eV": 0.34, "mean_tensile_surface_stress_averaged_over_directions_N_per_m": 2.5, "outer_atoms_move_out_from_slab_middle_A": [{"O": 0.01}, {"O": -0.21}]}, "ground_state": {"method": "r²SCAN", "program": "dft", "energy_above_hull_meV_per_atom": 58, "magnetic_order": "none"}, "notes_on_the_results": {"notes": ["Relaxing forms new Si–O bonds of 1.76 Å in place of severed ones.", "The surface energy isn't converged with thickness: a thinner slab gives 1.66 J/m².", "The face's states suggest that broken Si–O bonds are left dangling, and a face that rebonds can have a far lower energy and other band edges."]}, "run_times": {"this_property": ["The learned potential PET-OMat, first guess at the structure, which DFT may not use (12 atoms): 13 s on 4 vCPUs (Intel Xeon).", "The learned potential PET-OMat, screening and relaxations of candidate slabs, 3 runs (at most 128 atoms): from 2.4 min (1 face) to 14 min (12 faces) on 16 vCPUs, summing to 19 min.", "r²SCAN single point, 9 runs: from 9 s (24 atoms, 9 k-points, cell with vacuum) to 36 s (36 atoms, 25 k-points, cell with vacuum) on 4 vCPUs, summing to 3.1 min.", "r²SCAN single point, 6 runs (cell with vacuum): from 24 s (48 atoms, 12 k-points) to 55 s (72 atoms, 12 k-points) on 16 vCPUs (AMD EPYC), summing to 3.9 min.", "r²SCAN relaxation in a fixed cell (24 atoms, 16 k-points, cell with vacuum, 4 steps): 23 s on 4 vCPUs (Intel Xeon 6975P-C).", "r²SCAN relaxation in a fixed cell, 5 runs (cell with vacuum): from 16 s (36 atoms, 16 k-points, 6 steps) to 69 s (60 atoms, 12 k-points, 8 steps) on 16 vCPUs (AMD EPYC), summing to 3.1 min.", "r²SCAN single point with band energies, 3 runs (cell with vacuum): from 23 s (36 atoms, 25 k-points, bands at 24 k-points) to 91 s (60 atoms, 20 k-points, bands at 29 k-points) on 16 vCPUs (AMD EPYC), summing to 2.9 min.", "r²SCAN single point with band energies (12 atoms, 75 k-points, bands at 1 k-point): 7 s on 4 vCPUs (AMD EPYC).", "HSE06 single point with band energies (12 atoms, 75 k-points, bands at 5 k-points): 22 s on 16 vCPUs (AMD EPYC).", "HSE06 single point, 3 runs (cell with vacuum): from 88 s (24 atoms, 9 k-points) to 7.4 min (48 atoms, 4 k-points) on 16 vCPUs (AMD EPYC), summing to 13 min.", "Together these used 11 vCPU-hours.", "These runs were for 3 cuts of its faces together."]}}